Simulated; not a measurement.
{"formula": "KTaBr3Cl3", "space_group": "R3m", "property": "band gap", "method": {"name": "HSE06, without phonons or spin–orbit coupling, but for the values that name the coupling", "program": "dft", "known_error": "We have no test on such crystals, and in our tests on other compounds of early transition metals HSE06 was usually wider than the measured gap, mostly an edge of absorption, by 0.4 to 1.0 eV."}, "notes": ["The change that spin–orbit coupling makes to the gap is from HSE06 made self-consistent with it.", "Coordinates of k are in the reciprocal axes of the conventional cell."], "values": {"band_gap_eV": 2.91, "gap_type": "direct", "valence_top_at": "Γ", "conduction_bottom_at": "Γ", "least_direct_gap_eV": 2.91, "band_gap_with_spin_orbit_eV": 2.78, "least_direct_gap_with_spin_orbit_eV": 2.78}, "structure": {"cell": {"a": 7.167, "c": 17.391}, "sites": [["K", "3a", 0, 0, 0], ["Ta", "3a", 0, 0, 0.2524], ["Br", "9b", 0.1689, 0.8311, 0.8341], ["Cl", "9b", 0.156, 0.844, 0.329]], "relaxed_in": "r²SCAN+rVV10", "starting_structure": "a calculated one, made by putting other elements into a structure from the Materials Project or the Crystallography Open Database and relaxing it with the learned potential PET-OMat"}, "ground_state": {"method": "r²SCAN+rVV10", "program": "dft", "energy_above_hull_meV_per_atom": 30, "band_gap_eV": 2.17, "band_gap_with_spin_orbit_eV": 2.04, "magnetic_order": "none"}, "notes_on_the_results": {"notes": ["The conduction bands are as low at the zone-boundary point k = (0, 0.5, 1), to within 0.01 eV."]}, "run_times": {"this_property": ["HSE06 single point with band energies (8 atoms, 50 k-points, bands at 2 k-points): 10 s on 16 vCPUs (AMD EPYC).", "HSE06 single point (8 atoms, 16 k-points): 12 s on 16 vCPUs (Intel Xeon).", "HSE06+SOC single point (8 atoms, 16 k-points): 63 s on 16 vCPUs (Intel Xeon).", "Together these used 23 vCPU-minutes."]}}